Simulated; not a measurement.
{"formula": "MgMnZn6", "space_group": "Pmm2", "property": "magnetic ground state among collinear orders", "method": {"name": "r²SCAN", "program": "dft", "known_error": "On metals of V to Ni other than oxides and halides in our tests, it told rightly whether a magnet has a net moment or is an antiferromagnet in 82 of 96, made strong magnets' net moments 14% too large on average, and gave moments to 13 of 22 that have no magnetic order. Its competing phases and elements may have used any of our builds. Put on one zero, their energies agreed within 0.13 meV per atom in nine of ten, but about one magnetic run in fifty ended in another state."}, "notes": ["The moments are spins alone, and a site's is that within a sphere whose radius is about 0.4 of its atom's shortest bond.", "A label such as Zn2 counts that element's sites, in the structure's order.", "Moments that are too large can reverse the polarisation's sign, as they do in iron.", "In our tests r²SCAN made most magnetic metals' net moments too large, a few by over half. A weak moment can be several times too large, and even a large one may not be real."], "caution": "Some of these results are doubtful; see the notes after them.", "values": {"magnetic_order": "ferromagnetic", "kind_of_order_is_decided_in_this_method": false, "net_moment_μB_per_formula_unit": 3.79, "magnetisation_T": 0.37, "site_moments_μB": {"Mn": 3.84, "Zn2": -0.03}, "spin_polarisation_at_fermi_level_percent": -28, "list_of_orders": [{"order": "parallel spins", "energy_meV_per_magnetic_atom": 0}, {"order": "spins opposed in none of the Mn–Mn pairs at 4.30 Å, none at 4.95 Å and all at 5.58 Å", "energy_meV_per_magnetic_atom": 5.8}, {"order": "spins opposed in none of the Mn–Mn pairs at 4.30 Å, all at 4.95 Å and none at 5.58 Å", "energy_meV_per_magnetic_atom": 27}, {"order": "spins opposed in all of the Mn–Mn pairs at 4.30 Å, all at 4.95 Å and none at 5.58 Å", "energy_meV_per_magnetic_atom": 29}]}, "structure": {"cell": {"a": 4.3, "b": 5.579, "c": 4.948}, "sites": [["Mg", "1a", 0, 0, 0], ["Mn", "1d", 0.5, 0.5, 0.2863], ["Zn", "1b", 0, 0.5, 0.9632], ["Zn", "1c", 0.5, 0, 0.3624], ["Zn", "2g", 0, 0.2589, 0.4839], ["Zn", "2h", 0.5, 0.2632, 0.804]], "relaxed_in": "r²SCAN", "starting_structure": "a calculated one from the Alexandria database"}, "ground_state": {"method": "r²SCAN", "program": "dft", "energy_above_hull_meV_per_atom": 52}, "notes_on_the_results": {"notes": ["By their coarse meshes of k-points, the list's energies can be several meV off.", "The polarisation is averaged over about 0.1 eV, and is negative since it favours the minority spin.", "The crystal's relaxation began in space group Amm2 with 8 atoms in the primitive cell, and didn't keep that symmetry.", "The magnetic order is undecided, since the lowest states are too close to rank with confidence. One of them has opposed spins and no net moment, and the values are for another.", "This is the lowest state found from 25 collinear starts. The list's distances and energies, per Mn, are from rougher runs with fewer k-points, on one structure close to the final one. The list leaves out further states, from +34 up.", "Parallel spins gain 389 meV per Mn by a distortion that changes the crystal's symmetry, to which an opposed order led."]}}